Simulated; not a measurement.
{"formula": "TaO2", "space_group": "I4_1/amd", "property": "plasma frequency and Fermi velocity", "method": {"name": "r²SCAN", "program": "The DFT code and BoltzTraP2 26.3.1", "known_error": "In our tests on 28 metals, its plasma frequencies missed the measured ones by 13% in the median and were mostly too high, most of all in the magnets Fe and FeSn, at 1.7 and 2.6 times the measured."}, "notes": ["BoltzTraP2 interpolated the bands from 278 irreducible k-points. The sums over the Fermi surface are at 300 K, without spin–orbit coupling. The plasma frequency is Drude's, unscreened. All electrons are taken to have one mean free path λ, which isn't calculated. Correlations that make electrons heavier are left out."], "structure": {"origin_choice": 2, "cell": {"a": 4.012, "c": 8.752}, "sites": [["Ta", "4a", 0, 0.75, 0.125], ["O", "8e", 0, 0.25, 0.12]], "relaxed_in": "r²SCAN", "starting_structure": "a calculated one from the Alexandria database"}, "values": {"plasma_frequency_eV": 5.32, "rms_fermi_velocity_1e5_m_per_s": 7.75, "resistivity_times_mean_free_path_1e-16_ohm_m2": 13.6, "lowest_plasma_frequency_eV": 2.31, "highest_plasma_frequency_eV": 6.3, "resistivity_times_mean_free_path_along_best_axis_1e-16_ohm_m2": 9.75, "resistivity_times_mean_free_path_along_worst_axis_1e-16_ohm_m2": 65.4}, "ground_state": {"method": "r²SCAN", "program": "dft", "energy_above_hull_meV_per_atom": 113, "magnetic_order": "none"}, "notes_on_the_results": {"notes": ["The plasma frequency is 6.30 eV in the ab plane and 2.31 along c, with a root mean square of 5.32. On their own k-mesh, these sums have 0.21 states per eV and atom at the Fermi level.", "The resistivity times λ is 9.75 × 10⁻¹⁶ Ω m² in the ab plane and 65.4 along c, with a harmonic mean of 13.6.", "The remaining notes are on the crystal's structure and ground state.", "Another structure of this formula, in space group I4_1/a, lies 73 meV per atom below the crystal."]}, "run_times": {"this_property": ["r²SCAN single point with band energies, 3 runs (6 atoms, 600 k-points): from 8 s (bands at 105 k-points) to 13 s (bands at 320 k-points) on 4 vCPUs (AMD EPYC), summing to 32 s.", "BoltzTraP2, band interpolation and Boltzmann transport, 2 runs (6 atoms, 4 bands): 8 s (105 irreducible k-points) and 9 s (278 irreducible k-points) on 4 vCPUs (Intel Xeon).", "Together these used 3.3 vCPU-minutes."]}}